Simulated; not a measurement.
{"formula": "ScNiC2", "space_group": "P4/nmm", "property": "surface energy and work function", "of": {"face": "(1 0 0)", "termination": "ScNiC2, with ScNiC2 at 1.67 Å beneath it as cut"}, "method": {"name": "r²SCAN on a slab", "program": "dft", "known_error": "In our r²SCAN tests, work functions were 0.2 eV too low on average and up to 0.7 (37 faces of 16 crystals), and five elements' mean surface energies within 21% of measurement; compounds' are untested."}, "notes": ["The slab has no spin, so any moment that Ni would take up at the face is left out.", "The surface stress is rough: in our test on one face of a metal, it went from 0.8 to 1.9 N/m with the mesh and the thickness.", "The cut breaks 32.9 Sc–C (2.37 to 2.70 Å), 16.5 Sc–Sc (3.29 to 3.35 Å), 8.2 Ni–C (2.06 Å), 8.2 Ni–Ni (2.37 Å) and 8.2 Sc–Ni (3.00 Å) bonds per nm², for the two new faces together.", "The slab is bare and stoichiometric. A learned potential (PET-OMat) chose its cut and starting positions, from which r²SCAN relaxed it. A reconstruction may have been missed, and no other thickness was tried.", "The remaining notes are on the crystal's structure and ground state.", "A real form can lie above another if it is made at high pressure or temperature. DFT can also misrank two forms, as r²SCAN puts rutile above anatase, and hcp Co above bcc."], "caution": "The crystal's structure or ground state is in some doubt; see the notes after the results.", "structure": {"origin_choice": 2, "cell": {"a": 3.347, "c": 7.257}, "sites": [["Sc", "2c", 0.25, 0.25, 0.3429], ["Ni", "2a", 0.75, 0.25, 0], ["C", "2c", 0.25, 0.25, 0.6466], ["C", "2c", 0.25, 0.25, 0.8355]], "relaxed_in": "r²SCAN", "starting_structure": "a calculated one from the Materials Project", "slab": {"atoms": 32, "thickness_A": 13.4, "surface_cell": {"a": 3.35, "b": 7.26, "gamma": 90.0}}}, "values": {"surface_energy_J_per_m2": 2.21, "work_function_eV": 3.74, "tensile_surface_stress_averaged_over_directions_N_per_m": 1.3, "outer_atoms_move_out_from_slab_middle_A": {"Sc": -0.19, "Ni": -0.05, "C": -0.01}}, "ground_state": {"method": "r²SCAN", "program": "dft", "energy_above_hull_meV_per_atom": 19, "magnetic_order": "none"}, "notes_on_the_results": {"notes": ["The remaining notes are on the crystal's structure and ground state.", "The crystal lies 19 meV per atom above another structure of this formula, one built by analogy with a form of LuNiC₂, in space group Amm2."]}, "run_times": {"this_property": ["The learned potential PET-OMat, first guess at the structure, which DFT may not use (8 atoms): 9 s on 4 vCPUs (AMD EPYC).", "The learned potential PET-OMat, screening and relaxations of candidate slabs, 3 runs (at most 112 atoms): from 35 s (1 face) to 6.5 min (13 faces) on 16 vCPUs, summing to 8.0 min.", "r²SCAN relaxation in a fixed cell, 3 runs (cell with vacuum): from 10 s (16 atoms, 121 k-points, 5 steps) to 49 s (40 atoms, 64 k-points, 6 steps) on 16 vCPUs (AMD EPYC), summing to 87 s.", "r²SCAN single point, 2 runs (cell with vacuum): 44 s (32 atoms, 136 k-points) and 59 s (40 atoms, 84 k-points) on 16 vCPUs (AMD EPYC).", "r²SCAN single point, 4 runs: from 16 s (8 atoms, 2,601 k-points) to 70 s (8 atoms, 2,436 k-points) on 4 vCPUs (AMD EPYC), summing to 2.3 min.", "Together these used 3.1 vCPU-hours.", "These runs were for 3 cuts of its faces together."]}}